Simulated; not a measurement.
{"material": "amorphous Hf₀.₇B₀.₃O₁.₈₅ on GaN", "family": "amorphous insulators on GaN and silicon carbide", "design": {"channel": "GaN", "host": "Hf", "guest": "B", "share": 0.3, "nitrogen": 0}, "what": "one periodic stack of amorphous Hf₀.₇B₀.₃O₁.₈₅ and GaN(0001), with two interfaces", "formula": "Ga120Hf28B12H18N120O83", "method": "Quenched from the melt with the learned potential PET-MAD, and partly relaxed in r²SCAN with the channel's inner planes held. The barriers use this stack's line-up, HSE06 edges for the channel, and dielectric-dependent PBE0 edges for the vibrating glass. The channel is two mirrored halves, whose backs are capped with hydrogen and face each other across a gap.", "check_against_measurements": {"summary": "Barriers for holes were compared with 18 photoemission values from three groups, mostly of simple oxides on GaN. A change of insulator within one group's values was 0.63 eV off, against 1.03 eV for predicting no change, but among the metal oxides alone it was hardly better than predicting no change. Barriers for electrons failed the same check (1.6 eV off, no better than no change), and oxynitrides, the interface's own dipole and the other properties are unchecked.", "properties": {"barrier for holes": {"bar": "missed, with an error in a change of 0.63 eV, where 0.5 was allowed and predicting no change gives 1.03", "least_change_taken_as_resolved": "0.65 eV"}}, "failed": {"barrier for electrons": "an error in a change of 1.63 eV, against a bar of 0.50 and 1.60 for predicting no change"}}, "known_limit": "Against 12 measured cases on GaN and SiC, ten of this method's conduction edges were within about 0.8 eV, as often high as low. MgO's was about 3 eV too low, and that of an oxide of Al and Ti 1.5 eV too high. So a change in the barrier for electrons between insulators was no better than predicting none.", "caveats": ["By our own rule, a cell is partly crystallised if its cations' strongest Bragg peak is over half a perfect crystal's. Glassy ones have 0.15 to 0.4 of it, and some lie between.", "The hybrid's gaps of these glasses can miss those of real films by about 2 eV either way. Silica's is 9.9 eV against a measured 8.9 (Afanas'ev and Stesmans, 2000), and MgO's barriers on GaN are 2.3 eV for holes and 0.1 for electrons, against a measured 1.2 and 2.8 (Supardan and colleagues, 2019)."], "against_photoemission": "This very pair wasn't compared. In the check's HfO₂ on GaN, the barrier for holes is 0.31 eV above the median of 2 series of measurements (whose values span 1.3 eV). This design may miss by another amount.", "quench_ps": 13.8, "partly_crystallised": false, "strongest_bragg_peak_of_the_cations": 0.273, "barriers_ev": {"electrons": 3.395, "holes": 0.265}, "r2scan_gap_at_one_k_point_ev": 1.801, "largest_force_left_ev_angstrom": 0.13, "structure_from_learned_potential": {"lattice_angstrom": [[9.567, 5.524, 0.0], [-9.567, 5.524, 0.0], [0.0, 0.0, 47.048]], "sites_fractional": [["Ga", 1.0, 0.5031, 0.5893], ["Ga", 0.1694, 0.8395, 0.5987], ["Ga", 0.9969, 0.9959, 0.5972], ["Ga", 0.1654, 0.3304, 0.5886], ["Ga", 0.3379, 0.6691, 0.5943], ["Ga", 0.3358, 0.1705, 0.597], ["Ga", 0.501, 0.5027, 0.5946], ["Ga", 0.6697, 0.836, 0.5975], ["Ga", 0.5008, 0.9985, 0.5971], ["Ga", 0.664, 0.3328, 0.5989], ["Ga", 0.8276, 0.6666, 0.6001], ["Ga", 0.8342, 0.1641, 0.596], ["N", 0.1691, 0.6704, 0.5837], ["N", 0.3358, 0.003, 0.5831], ["N", 0.1639, 0.1634, 0.5824], ["N", 0.3314, 0.4985, 0.5815], ["N", 0.503, 0.8339, 0.582], ["N", 0.5016, 0.3363, 0.5829], ["N", 0.6666, 0.6684, 0.5826], ["N", 0.8354, 0.9986, 0.5816], ["N", 0.6671, 0.1695, 0.5838], ["N", 0.8311, 0.5005, 0.5844], ["N", 0.9984, 0.8273, 0.5838], ["N", 0.0008, 0.3363, 0.5819], ["Ga", 0.1687, 0.6698, 0.5406], ["Ga", 0.334, 0.0002, 0.5417], ["Ga", 0.166, 0.1634, 0.5404], ["Ga", 0.335, 0.5012, 0.5397], ["Ga", 0.5023, 0.8349, 0.541], ["Ga", 0.5001, 0.3332, 0.5414], ["Ga", 0.6678, 0.6683, 0.5414], ["Ga", 0.8335, 0.9988, 0.541], ["Ga", 0.666, 0.167, 0.5419], ["Ga", 0.83, 0.5004, 0.5413], ["Ga", 0.9994, 0.8317, 0.5422], ["Ga", 0.9983, 0.3319, 0.5393], ["N", 0.0, 0.5, 0.5276], ["N", 0.1667, 0.8333, 0.5276], ["N", 0.0, 0.0, 0.5276], ["N", 0.1667, 0.3333, 0.5276], ["N", 0.3333, 0.6667, 0.5276], ["N", 0.3333, 0.1667, 0.5276], ["N", 0.5, 0.5, 0.5276], ["N", 0.6667, 0.8333, 0.5276], ["N", 0.5, 0.0, 0.5276], ["N", 0.6667, 0.3333, 0.5276], ["N", 0.8333, 0.6667, 0.5276], ["N", 0.8333, 0.1667, 0.5276], ["Ga", 0.0, 0.5, 0.486], ["Ga", 0.1667, 0.8333, 0.486], ["Ga", 0.0, 0.0, 0.486], ["Ga", 0.1667, 0.3333, 0.486], ["Ga", 0.3333, 0.6667, 0.486], ["Ga", 0.3333, 0.1667, 0.486], ["Ga", 0.5, 0.5, 0.486], ["Ga", 0.6667, 0.8333, 0.486], ["Ga", 0.5, 0.0, 0.486], ["Ga", 0.6667, 0.3333, 0.486], ["Ga", 0.8333, 0.6667, 0.486], ["Ga", 0.8333, 0.1667, 0.486], ["N", 0.1667, 0.6667, 0.4724], ["N", 0.3333, 1.0, 0.4724], ["N", 0.1667, 0.1667, 0.4724], ["N", 0.3333, 0.5, 0.4724], ["N", 0.5, 0.8333, 0.4724], ["N", 0.5, 0.3333, 0.4724], ["N", 0.6667, 0.6667, 0.4724], ["N", 0.8333, 1.0, 0.4724], ["N", 0.6667, 0.1667, 0.4724], ["N", 0.8333, 0.5, 0.4724], ["N", 0.0, 0.8333, 0.4724], ["N", 1.0, 0.3333, 0.4724], ["Ga", 0.1667, 0.6667, 0.4308], ["Ga", 0.3333, 1.0, 0.4308], ["Ga", 0.1667, 0.1667, 0.4308], ["Ga", 0.3333, 0.5, 0.4308], ["Ga", 0.5, 0.8333, 0.4308], ["Ga", 0.5, 0.3333, 0.4308], ["Ga", 0.6667, 0.6667, 0.4308], ["Ga", 0.8333, 1.0, 0.4308], ["Ga", 0.6667, 0.1667, 0.4308], ["Ga", 0.8333, 0.5, 0.4308], ["Ga", 0.0, 0.8333, 0.4308], ["Ga", 1.0, 0.3333, 0.4308], ["N", 0.0, 0.5, 0.4172], ["N", 0.1667, 0.8333, 0.4172], ["N", 0.0, 0.0, 0.4172], ["N", 0.1667, 0.3333, 0.4172], ["N", 0.3333, 0.6667, 0.4172], ["N", 0.3333, 0.1667, 0.4172], ["N", 0.5, 0.5, 0.4172], ["N", 0.6667, 0.8333, 0.4172], ["N", 0.5, 0.0, 0.4172], ["N", 0.6667, 0.3333, 0.4172], ["N", 0.8333, 0.6667, 0.4172], ["N", 0.8333, 0.1667, 0.4172], ["Ga", 0.0, 0.5, 0.3756], ["Ga", 0.1667, 0.8333, 0.3756], ["Ga", 0.0, 0.0, 0.3756], ["Ga", 0.1667, 0.3333, 0.3756], ["Ga", 0.3333, 0.6667, 0.3756], ["Ga", 0.3333, 0.1667, 0.3756], ["Ga", 0.5, 0.5, 0.3756], ["Ga", 0.6667, 0.8333, 0.3756], ["Ga", 0.5, 0.0, 0.3756], ["Ga", 0.6667, 0.3333, 0.3756], ["Ga", 0.8333, 0.6667, 0.3756], ["Ga", 0.8333, 0.1667, 0.3756], ["N", 0.1667, 0.6667, 0.3619], ["N", 0.3333, 1.0, 0.3619], ["N", 0.1667, 0.1667, 0.3619], ["N", 0.3333, 0.5, 0.3619], ["N", 0.5, 0.8333, 0.3619], ["N", 0.5, 0.3333, 0.3619], ["N", 0.6667, 0.6667, 0.3619], ["N", 0.8333, 1.0, 0.3619], ["N", 0.6667, 0.1667, 0.3619], ["N", 0.8333, 0.5, 0.3619], ["N", 0.0, 0.8333, 0.3619], ["N", 1.0, 0.3333, 0.3619], ["H", 0.3333, 1.0, 0.3403], ["H", 0.1667, 0.1667, 0.3403], ["H", 0.3333, 0.5, 0.3403], ["H", 0.5, 0.8333, 0.3403], ["H", 0.6667, 0.6667, 0.3403], ["H", 0.6667, 0.1667, 0.3403], ["H", 0.8333, 0.5, 0.3403], ["H", 0.0, 0.8333, 0.3403], ["H", 1.0, 0.3333, 0.3403], ["Ga", 0.9964, 0.4985, 0.0005], ["Ga", 0.1638, 0.8319, 0.0023], ["Ga", 0.999, 0.9999, 0.9997], ["Ga", 0.1651, 0.3304, 0.0004], ["Ga", 0.3294, 0.6638, 0.0013], ["Ga", 0.3293, 0.1662, 0.9994], ["Ga", 0.4977, 0.4994, 0.0019], ["Ga", 0.6648, 0.8325, 0.0007], ["Ga", 0.4982, 0.0015, 0.9998], ["Ga", 0.6668, 0.3334, 0.9997], ["Ga", 0.832, 0.6656, 0.0007], ["Ga", 0.8327, 0.1634, 0.0004], ["N", 0.1636, 0.6647, 0.0142], ["N", 0.3315, 0.9998, 0.0132], ["N", 0.1636, 0.165, 0.0142], ["N", 0.3308, 0.4981, 0.0146], ["N", 0.4972, 0.8337, 0.013], ["N", 0.4992, 0.3314, 0.0133], ["N", 0.666, 0.6671, 0.0141], ["N", 0.8307, 0.9975, 0.0142], ["N", 0.666, 0.1665, 0.0133], ["N", 0.8316, 0.4983, 0.0142], ["N", 0.9973, 0.8329, 0.014], ["N", 0.998, 0.3323, 0.0133], ["Ga", 0.1661, 0.6661, 0.0556], ["Ga", 0.3336, 0.0006, 0.0551], ["Ga", 0.1663, 0.1664, 0.0552], ["Ga", 0.3328, 0.4994, 0.0557], ["Ga", 0.5, 0.8338, 0.0551], ["Ga", 0.5, 0.3327, 0.055], ["Ga", 0.667, 0.667, 0.0555], ["Ga", 0.8334, 0.9998, 0.0553], ["Ga", 0.6669, 0.167, 0.055], ["Ga", 0.8331, 0.4996, 0.0554], ["Ga", 0.9992, 0.8336, 0.0554], ["Ga", 0.9999, 0.3331, 0.055], ["N", 0.0, 0.5, 0.0688], ["N", 0.1667, 0.8333, 0.0688], ["N", 0.0, 0.0, 0.0688], ["N", 0.1667, 0.3333, 0.0688], ["N", 0.3333, 0.6667, 0.0688], ["N", 0.3333, 0.1667, 0.0688], ["N", 0.5, 0.5, 0.0688], ["N", 0.6667, 0.8333, 0.0688], ["N", 0.5, 0.0, 0.0688], ["N", 0.6667, 0.3333, 0.0688], ["N", 0.8333, 0.6667, 0.0688], ["N", 0.8333, 0.1667, 0.0688], ["Ga", 0.0, 0.5, 0.1104], ["Ga", 0.1667, 0.8333, 0.1104], ["Ga", 0.0, 0.0, 0.1104], ["Ga", 0.1667, 0.3333, 0.1104], ["Ga", 0.3333, 0.6667, 0.1104], ["Ga", 0.3333, 0.1667, 0.1104], ["Ga", 0.5, 0.5, 0.1104], ["Ga", 0.6667, 0.8333, 0.1104], ["Ga", 0.5, 0.0, 0.1104], ["Ga", 0.6667, 0.3333, 0.1104], ["Ga", 0.8333, 0.6667, 0.1104], ["Ga", 0.8333, 0.1667, 0.1104], ["N", 0.1667, 0.6667, 0.124], ["N", 0.3333, 1.0, 0.124], ["N", 0.1667, 0.1667, 0.124], ["N", 0.3333, 0.5, 0.124], ["N", 0.5, 0.8333, 0.124], ["N", 0.5, 0.3333, 0.124], ["N", 0.6667, 0.6667, 0.124], ["N", 0.8333, 1.0, 0.124], ["N", 0.6667, 0.1667, 0.124], ["N", 0.8333, 0.5, 0.124], ["N", 0.0, 0.8333, 0.124], ["N", 1.0, 0.3333, 0.124], ["Ga", 0.1667, 0.6667, 0.1656], ["Ga", 0.3333, 1.0, 0.1656], ["Ga", 0.1667, 0.1667, 0.1656], ["Ga", 0.3333, 0.5, 0.1656], ["Ga", 0.5, 0.8333, 0.1656], ["Ga", 0.5, 0.3333, 0.1656], ["Ga", 0.6667, 0.6667, 0.1656], ["Ga", 0.8333, 1.0, 0.1656], ["Ga", 0.6667, 0.1667, 0.1656], ["Ga", 0.8333, 0.5, 0.1656], ["Ga", 0.0, 0.8333, 0.1656], ["Ga", 1.0, 0.3333, 0.1656], ["N", 0.0, 0.5, 0.1792], ["N", 0.1667, 0.8333, 0.1792], ["N", 0.0, 0.0, 0.1792], ["N", 0.1667, 0.3333, 0.1792], ["N", 0.3333, 0.6667, 0.1792], ["N", 0.3333, 0.1667, 0.1792], ["N", 0.5, 0.5, 0.1792], ["N", 0.6667, 0.8333, 0.1792], ["N", 0.5, 0.0, 0.1792], ["N", 0.6667, 0.3333, 0.1792], ["N", 0.8333, 0.6667, 0.1792], ["N", 0.8333, 0.1667, 0.1792], ["Ga", 0.0, 0.5, 0.2208], ["Ga", 0.1667, 0.8333, 0.2208], ["Ga", 0.0, 0.0, 0.2208], ["Ga", 0.1667, 0.3333, 0.2208], ["Ga", 0.3333, 0.6667, 0.2208], ["Ga", 0.3333, 0.1667, 0.2208], ["Ga", 0.5, 0.5, 0.2208], ["Ga", 0.6667, 0.8333, 0.2208], ["Ga", 0.5, 0.0, 0.2208], ["Ga", 0.6667, 0.3333, 0.2208], ["Ga", 0.8333, 0.6667, 0.2208], ["Ga", 0.8333, 0.1667, 0.2208], ["N", 0.1667, 0.6667, 0.2344], ["N", 0.3333, 1.0, 0.2344], ["N", 0.1667, 0.1667, 0.2344], ["N", 0.3333, 0.5, 0.2344], ["N", 0.5, 0.8333, 0.2344], ["N", 0.5, 0.3333, 0.2344], ["N", 0.6667, 0.6667, 0.2344], ["N", 0.8333, 1.0, 0.2344], ["N", 0.6667, 0.1667, 0.2344], ["N", 0.8333, 0.5, 0.2344], ["N", 0.0, 0.8333, 0.2344], ["N", 1.0, 0.3333, 0.2344], ["H", 0.3333, 1.0, 0.2561], ["H", 0.1667, 0.1667, 0.2561], ["H", 0.3333, 0.5, 0.2561], ["H", 0.5, 0.8333, 0.2561], ["H", 0.6667, 0.6667, 0.2561], ["H", 0.6667, 0.1667, 0.2561], ["H", 0.8333, 0.5, 0.2561], ["H", 0.0, 0.8333, 0.2561], ["H", 1.0, 0.3333, 0.2561], ["O", 0.05, 0.3425, 0.9069], ["O", 0.8649, 0.1588, 0.6325], ["Hf", 0.3783, 0.3502, 0.7817], ["O", 0.4647, 0.4536, 0.8215], ["O", 0.4815, 0.5284, 0.6336], ["Hf", 0.5843, 0.9603, 0.7318], ["Hf", 0.0661, 0.9543, 0.8784], ["O", 0.9308, 0.7755, 0.8624], ["O", 0.4265, 0.5921, 0.6747], ["O", 0.4345, 0.722, 0.805], ["Hf", 0.8256, 0.9727, 0.938], ["O", 0.5382, 0.9333, 0.6892], ["O", 0.8849, 0.0388, 0.7911], ["O", 0.7403, 0.0602, 0.9111], ["Hf", 0.4915, 0.0779, 0.78], ["Hf", 0.6389, 0.4848, 0.9365], ["B", 0.5193, 0.4066, 0.8427], ["Hf", 0.5373, 0.3039, 0.7298], ["O", 0.8222, 0.1441, 0.9611], ["O", 0.7079, 0.2155, 0.6663], ["O", 0.2465, 0.468, 0.7079], ["O", 0.6586, 0.8303, 0.9603], ["O", 0.2992, 0.6812, 0.859], ["O", 0.3256, 0.4923, 0.9186], ["O", 0.4546, 0.2678, 0.8495], ["O", 0.2238, 0.634, 0.7804], ["B", 0.8476, 0.2435, 0.7296], ["O", 0.0221, 0.9113, 0.6907], ["Hf", 0.3087, 0.8046, 0.8879], ["O", 0.2776, 0.6817, 0.6882], ["O", 0.7547, 0.0227, 0.8439], ["O", 0.9881, 0.3052, 0.7369], ["Hf", 0.1969, 0.0315, 0.6598], ["O", 0.1539, 0.1551, 0.6905], ["Hf", 0.3615, 0.8618, 0.666], ["O", 0.6951, 0.8568, 0.6361], ["O", 0.4774, 0.346, 0.9163], ["O", 0.4707, 0.8016, 0.9095], ["O", 0.5972, 0.3333, 0.6845], ["O", 0.5294, 0.1279, 0.9158], ["O", 0.5135, 0.5268, 0.7647], ["Hf", 0.743, 0.6755, 0.8785], ["O", 0.2532, 0.4207, 0.85], ["Hf", 0.1768, 0.2892, 0.7275], ["B", 0.3127, 0.5835, 0.692], ["B", 0.9326, 0.3241, 0.8913], ["O", 0.4945, 0.9638, 0.8685], ["O", 0.594, 0.7291, 0.8618], ["O", 0.3221, 0.6475, 0.9621], ["O", 0.0405, 0.0576, 0.7328], ["Hf", 0.9717, 0.6441, 0.9346], ["O", 0.8378, 0.3449, 0.9059], ["O", 0.3223, 0.0114, 0.81], ["Hf", 0.7102, 0.0379, 0.6593], ["Hf", 0.6485, 0.6482, 0.736], ["O", 0.9405, 0.327, 0.8021], ["O", 0.4117, 0.8649, 0.7685], ["O", 0.2044, 0.8623, 0.6371], ["O", 0.1702, 0.3398, 0.9611], ["Hf", 0.1583, 0.4915, 0.9372], ["O", 0.6457, 0.36, 0.6373], ["O", 0.8397, 0.8983, 0.8984], ["O", 0.312, 0.947, 0.9282], ["O", 0.779, 0.3211, 0.7312], ["Hf", 0.065, 0.4471, 0.7725], ["Hf", 0.5968, 0.5115, 0.6704], ["B", 0.3569, 0.7407, 0.784], ["Hf", 0.6558, 0.9298, 0.8767], ["O", 0.948, 0.5231, 0.7565], ["O", 0.9804, 0.9988, 0.9612], ["O", 0.5198, 0.4695, 0.7091], ["O", 0.3209, 0.1839, 0.6348], ["O", 0.1597, 0.1645, 0.9025], ["O", 0.6817, 0.3432, 0.9596], ["O", 0.8264, 0.9866, 0.6816], ["Hf", 0.4332, 0.0829, 0.8467], ["O", 0.8114, 0.5741, 0.9083], ["O", 0.1455, 0.6493, 0.9139], ["O", 0.8262, 0.639, 0.962], ["O", 0.7744, 0.1111, 0.721], ["O", 0.338, 0.2654, 0.7387], ["O", 0.8253, 0.7761, 0.7562], ["Hf", 0.7898, 0.1311, 0.808], ["O", 0.5125, 0.9724, 0.6351], ["O", 0.5913, 0.129, 0.8195], ["O", 0.6337, 0.5019, 0.8571], ["O", 0.0722, 0.8552, 0.9197], ["B", 0.4489, 0.0392, 0.9361], ["O", 0.2193, 0.1412, 0.7917], ["Hf", 0.1083, 0.2629, 0.8689], ["O", 0.3525, 0.6592, 0.6332], ["B", 0.1792, 0.8875, 0.9385], ["O", 0.5143, 0.0349, 0.9606], ["O", 0.7875, 0.6564, 0.6382], ["O", 0.5137, 0.2725, 0.7752], ["B", 0.4181, 0.598, 0.6458], ["O", 0.6288, 0.6448, 0.9157], ["O", 0.4981, 0.0998, 0.7359], ["B", 0.061, 0.0332, 0.7049], ["Hf", 0.411, 0.6112, 0.8391], ["O", 0.5841, 0.7847, 0.7338], ["O", 0.1356, 0.8122, 0.963], ["O", 0.933, 0.2811, 0.8647], ["B", 0.2035, 0.017, 0.7997], ["O", 0.0031, 0.5064, 0.9603], ["O", 0.0132, 0.9673, 0.6352], ["O", 0.5035, 0.5109, 0.9627], ["O", 0.2051, 0.367, 0.7678], ["B", 0.6518, 0.2933, 0.6622], ["Hf", 0.2928, 0.2865, 0.9326], ["Hf", 0.7157, 0.2061, 0.9344], ["O", 0.6691, 0.0744, 0.7726], ["B", 0.8256, 0.4546, 0.7433], ["O", 0.3098, 0.1665, 0.9612], ["Hf", 0.4853, 0.6705, 0.9361], ["Hf", 0.8457, 0.8423, 0.6625], ["O", 0.7233, 0.4887, 0.74], ["Hf", 0.9674, 0.949, 0.7709], ["O", 0.2453, 0.9428, 0.87], ["O", 0.0834, 0.8971, 0.7949], ["O", 0.0683, 0.0872, 0.8509], ["O", 0.3183, 0.9931, 0.6838], ["O", 0.7299, 0.684, 0.6906]]}, "structure_after_r2scan": {"lattice_angstrom": [[9.567, 5.524, 0.0], [-9.567, 5.524, 0.0], [0.0, 0.0, 47.048]], "sites_fractional": [["Ga", 0.0004, 0.5023, 0.5898], ["Ga", 0.1695, 0.8382, 0.5983], ["Ga", 0.9964, 0.9947, 0.5975], ["Ga", 0.1652, 0.3291, 0.5897], ["Ga", 0.3386, 0.6683, 0.5946], ["Ga", 0.336, 0.1693, 0.5971], ["Ga", 0.5017, 0.5022, 0.5949], ["Ga", 0.6698, 0.835, 0.598], ["Ga", 0.5016, 0.9977, 0.5974], ["Ga", 0.6641, 0.3318, 0.5985], ["Ga", 0.8286, 0.6658, 0.5995], ["Ga", 0.8342, 0.1619, 0.5969], ["N", 0.1699, 0.6691, 0.5834], ["N", 0.3369, 0.0026, 0.583], ["N", 0.164, 0.1626, 0.5825], ["N", 0.3313, 0.4974, 0.5817], ["N", 0.5034, 0.833, 0.582], ["N", 0.5014, 0.3357, 0.5828], ["N", 0.6664, 0.6677, 0.5824], ["N", 0.8351, 0.997, 0.5817], ["N", 0.6686, 0.1687, 0.5838], ["N", 0.8316, 0.4992, 0.5839], ["N", 0.9991, 0.827, 0.5833], ["N", 0.0005, 0.3349, 0.5822], ["Ga", 0.1688, 0.6696, 0.5409], ["Ga", 0.3344, 0.0004, 0.5419], ["Ga", 0.1659, 0.1634, 0.5408], ["Ga", 0.3347, 0.5009, 0.5401], ["Ga", 0.5025, 0.8348, 0.5412], ["Ga", 0.5, 0.3332, 0.5415], ["Ga", 0.6676, 0.6684, 0.5416], ["Ga", 0.8333, 0.9984, 0.5413], ["Ga", 0.6662, 0.1667, 0.5422], ["Ga", 0.8303, 0.5004, 0.5414], ["Ga", 0.9994, 0.8318, 0.5422], ["Ga", 0.9984, 0.3318, 0.5399], ["N", 0.0, 0.5, 0.5276], ["N", 0.1667, 0.8333, 0.5276], ["N", 0.0, 0.0, 0.5276], ["N", 0.1667, 0.3333, 0.5276], ["N", 0.3333, 0.6667, 0.5276], ["N", 0.3333, 0.1667, 0.5276], ["N", 0.5, 0.5, 0.5276], ["N", 0.6667, 0.8333, 0.5276], ["N", 0.5, 0.0, 0.5276], ["N", 0.6667, 0.3333, 0.5276], ["N", 0.8333, 0.6667, 0.5276], ["N", 0.8333, 0.1667, 0.5276], ["Ga", 0.0, 0.5, 0.486], ["Ga", 0.1667, 0.8333, 0.486], ["Ga", 0.0, 0.0, 0.486], ["Ga", 0.1667, 0.3333, 0.486], ["Ga", 0.3333, 0.6667, 0.486], ["Ga", 0.3333, 0.1667, 0.486], ["Ga", 0.5, 0.5, 0.486], ["Ga", 0.6667, 0.8333, 0.486], ["Ga", 0.5, 0.0, 0.486], ["Ga", 0.6667, 0.3333, 0.486], ["Ga", 0.8333, 0.6667, 0.486], ["Ga", 0.8333, 0.1667, 0.486], ["N", 0.1667, 0.6667, 0.4724], ["N", 0.3333, 1.0, 0.4724], ["N", 0.1667, 0.1667, 0.4724], ["N", 0.3333, 0.5, 0.4724], ["N", 0.5, 0.8333, 0.4724], ["N", 0.5, 0.3333, 0.4724], ["N", 0.6667, 0.6667, 0.4724], ["N", 0.8333, 1.0, 0.4724], ["N", 0.6667, 0.1667, 0.4724], ["N", 0.8333, 0.5, 0.4724], ["N", 0.0, 0.8333, 0.4724], ["N", 1.0, 0.3333, 0.4724], ["Ga", 0.1667, 0.6667, 0.4308], ["Ga", 0.3333, 1.0, 0.4308], ["Ga", 0.1667, 0.1667, 0.4308], ["Ga", 0.3333, 0.5, 0.4308], ["Ga", 0.5, 0.8333, 0.4308], ["Ga", 0.5, 0.3333, 0.4308], ["Ga", 0.6667, 0.6667, 0.4308], ["Ga", 0.8333, 1.0, 0.4308], ["Ga", 0.6667, 0.1667, 0.4308], ["Ga", 0.8333, 0.5, 0.4308], ["Ga", 0.0, 0.8333, 0.4308], ["Ga", 1.0, 0.3333, 0.4308], ["N", 0.0, 0.5, 0.4172], ["N", 0.1667, 0.8333, 0.4172], ["N", 0.0, 0.0, 0.4172], ["N", 0.1667, 0.3333, 0.4172], ["N", 0.3333, 0.6667, 0.4172], ["N", 0.3333, 0.1667, 0.4172], ["N", 0.5, 0.5, 0.4172], ["N", 0.6667, 0.8333, 0.4172], ["N", 0.5, 0.0, 0.4172], ["N", 0.6667, 0.3333, 0.4172], ["N", 0.8333, 0.6667, 0.4172], ["N", 0.8333, 0.1667, 0.4172], ["Ga", 0.0, 0.5, 0.3756], ["Ga", 0.1667, 0.8333, 0.3756], ["Ga", 0.0, 0.0, 0.3756], ["Ga", 0.1667, 0.3333, 0.3756], ["Ga", 0.3333, 0.6667, 0.3756], ["Ga", 0.3333, 0.1667, 0.3756], ["Ga", 0.5, 0.5, 0.3756], ["Ga", 0.6667, 0.8333, 0.3756], ["Ga", 0.5, 0.0, 0.3756], ["Ga", 0.6667, 0.3333, 0.3756], ["Ga", 0.8333, 0.6667, 0.3756], ["Ga", 0.8333, 0.1667, 0.3756], ["N", 0.1667, 0.6667, 0.3619], ["N", 0.3333, 1.0, 0.3619], ["N", 0.1667, 0.1667, 0.3619], ["N", 0.3333, 0.5, 0.3619], ["N", 0.5, 0.8333, 0.3619], ["N", 0.5, 0.3333, 0.3619], ["N", 0.6667, 0.6667, 0.3619], ["N", 0.8333, 1.0, 0.3619], ["N", 0.6667, 0.1667, 0.3619], ["N", 0.8333, 0.5, 0.3619], ["N", 0.0, 0.8333, 0.3619], ["N", 1.0, 0.3333, 0.3619], ["H", 0.3333, 1.0, 0.3403], ["H", 0.1667, 0.1667, 0.3403], ["H", 0.3333, 0.5, 0.3403], ["H", 0.5, 0.8333, 0.3403], ["H", 0.6667, 0.6667, 0.3403], ["H", 0.6667, 0.1667, 0.3403], ["H", 0.8333, 0.5, 0.3403], ["H", 0.0, 0.8333, 0.3403], ["H", 1.0, 0.3333, 0.3403], ["Ga", 0.9983, 0.5011, 0.0003], ["Ga", 0.1655, 0.8341, 0.0018], ["Ga", 0.0007, 0.0018, 0.9994], ["Ga", 0.1668, 0.3326, 0.0002], ["Ga", 0.3317, 0.6661, 0.0012], ["Ga", 0.3307, 0.1681, 0.9992], ["Ga", 0.4997, 0.5015, 0.0015], ["Ga", 0.6672, 0.8348, 0.0005], ["Ga", 0.5, 0.0036, 0.9997], ["Ga", 0.6682, 0.3357, 0.9995], ["Ga", 0.834, 0.6674, 0.0002], ["Ga", 0.834, 0.1658, 0.0007], ["N", 0.1657, 0.6672, 0.0141], ["N", 0.333, 0.0016, 0.0132], ["N", 0.1651, 0.1668, 0.0141], ["N", 0.3328, 0.5002, 0.0145], ["N", 0.4996, 0.836, 0.013], ["N", 0.5006, 0.3334, 0.0133], ["N", 0.6682, 0.6693, 0.0139], ["N", 0.8325, 0.9995, 0.0142], ["N", 0.6673, 0.1687, 0.0134], ["N", 0.8333, 0.5004, 0.0141], ["N", 0.9991, 0.8346, 0.0139], ["N", 0.9999, 0.3348, 0.0133], ["Ga", 0.1663, 0.6665, 0.0554], ["Ga", 0.3336, 0.0008, 0.0549], ["Ga", 0.1664, 0.1666, 0.055], ["Ga", 0.3331, 0.4996, 0.0555], ["Ga", 0.5003, 0.8341, 0.0549], ["Ga", 0.5002, 0.333, 0.0548], ["Ga", 0.6673, 0.6673, 0.0552], ["Ga", 0.8336, 0.9999, 0.0552], ["Ga", 0.667, 0.1674, 0.0549], ["Ga", 0.8333, 0.4999, 0.0552], ["Ga", 0.9993, 0.8338, 0.0551], ["Ga", 0.0002, 0.3336, 0.0549], ["N", 0.0, 0.5, 0.0688], ["N", 0.1667, 0.8333, 0.0688], ["N", 0.0, 0.0, 0.0688], ["N", 0.1667, 0.3333, 0.0688], ["N", 0.3333, 0.6667, 0.0688], ["N", 0.3333, 0.1667, 0.0688], ["N", 0.5, 0.5, 0.0688], ["N", 0.6667, 0.8333, 0.0688], ["N", 0.5, 0.0, 0.0688], ["N", 0.6667, 0.3333, 0.0688], ["N", 0.8333, 0.6667, 0.0688], ["N", 0.8333, 0.1667, 0.0688], ["Ga", 0.0, 0.5, 0.1104], ["Ga", 0.1667, 0.8333, 0.1104], ["Ga", 0.0, 0.0, 0.1104], ["Ga", 0.1667, 0.3333, 0.1104], ["Ga", 0.3333, 0.6667, 0.1104], ["Ga", 0.3333, 0.1667, 0.1104], ["Ga", 0.5, 0.5, 0.1104], ["Ga", 0.6667, 0.8333, 0.1104], ["Ga", 0.5, 0.0, 0.1104], ["Ga", 0.6667, 0.3333, 0.1104], ["Ga", 0.8333, 0.6667, 0.1104], ["Ga", 0.8333, 0.1667, 0.1104], ["N", 0.1667, 0.6667, 0.124], ["N", 0.3333, 1.0, 0.124], ["N", 0.1667, 0.1667, 0.124], ["N", 0.3333, 0.5, 0.124], ["N", 0.5, 0.8333, 0.124], ["N", 0.5, 0.3333, 0.124], ["N", 0.6667, 0.6667, 0.124], ["N", 0.8333, 1.0, 0.124], ["N", 0.6667, 0.1667, 0.124], ["N", 0.8333, 0.5, 0.124], ["N", 0.0, 0.8333, 0.124], ["N", 1.0, 0.3333, 0.124], ["Ga", 0.1667, 0.6667, 0.1656], ["Ga", 0.3333, 1.0, 0.1656], ["Ga", 0.1667, 0.1667, 0.1656], ["Ga", 0.3333, 0.5, 0.1656], ["Ga", 0.5, 0.8333, 0.1656], ["Ga", 0.5, 0.3333, 0.1656], ["Ga", 0.6667, 0.6667, 0.1656], ["Ga", 0.8333, 1.0, 0.1656], ["Ga", 0.6667, 0.1667, 0.1656], ["Ga", 0.8333, 0.5, 0.1656], ["Ga", 0.0, 0.8333, 0.1656], ["Ga", 1.0, 0.3333, 0.1656], ["N", 0.0, 0.5, 0.1792], ["N", 0.1667, 0.8333, 0.1792], ["N", 0.0, 0.0, 0.1792], ["N", 0.1667, 0.3333, 0.1792], ["N", 0.3333, 0.6667, 0.1792], ["N", 0.3333, 0.1667, 0.1792], ["N", 0.5, 0.5, 0.1792], ["N", 0.6667, 0.8333, 0.1792], ["N", 0.5, 0.0, 0.1792], ["N", 0.6667, 0.3333, 0.1792], ["N", 0.8333, 0.6667, 0.1792], ["N", 0.8333, 0.1667, 0.1792], ["Ga", 0.0, 0.5, 0.2208], ["Ga", 0.1667, 0.8333, 0.2208], ["Ga", 0.0, 0.0, 0.2208], ["Ga", 0.1667, 0.3333, 0.2208], ["Ga", 0.3333, 0.6667, 0.2208], ["Ga", 0.3333, 0.1667, 0.2208], ["Ga", 0.5, 0.5, 0.2208], ["Ga", 0.6667, 0.8333, 0.2208], ["Ga", 0.5, 0.0, 0.2208], ["Ga", 0.6667, 0.3333, 0.2208], ["Ga", 0.8333, 0.6667, 0.2208], ["Ga", 0.8333, 0.1667, 0.2208], ["N", 0.1667, 0.6667, 0.2344], ["N", 0.3333, 1.0, 0.2344], ["N", 0.1667, 0.1667, 0.2344], ["N", 0.3333, 0.5, 0.2344], ["N", 0.5, 0.8333, 0.2344], ["N", 0.5, 0.3333, 0.2344], ["N", 0.6667, 0.6667, 0.2344], ["N", 0.8333, 1.0, 0.2344], ["N", 0.6667, 0.1667, 0.2344], ["N", 0.8333, 0.5, 0.2344], ["N", 0.0, 0.8333, 0.2344], ["N", 1.0, 0.3333, 0.2344], ["H", 0.3333, 1.0, 0.2561], ["H", 0.1667, 0.1667, 0.2561], ["H", 0.3333, 0.5, 0.2561], ["H", 0.5, 0.8333, 0.2561], ["H", 0.6667, 0.6667, 0.2561], ["H", 0.6667, 0.1667, 0.2561], ["H", 0.8333, 0.5, 0.2561], ["H", 0.0, 0.8333, 0.2561], ["H", 1.0, 0.3333, 0.2561], ["O", 0.0557, 0.3451, 0.9077], ["O", 0.8731, 0.1501, 0.6326], ["Hf", 0.3786, 0.3454, 0.7804], ["O", 0.4619, 0.4503, 0.8199], ["O", 0.4801, 0.5255, 0.6336], ["Hf", 0.5864, 0.9548, 0.7308], ["Hf", 0.08, 0.9629, 0.8775], ["O", 0.9363, 0.7851, 0.8629], ["O", 0.4278, 0.5921, 0.6749], ["O", 0.4371, 0.718, 0.8039], ["Hf", 0.8289, 0.98, 0.9379], ["O", 0.5395, 0.9233, 0.688], ["O", 0.8828, 0.0279, 0.7903], ["O", 0.7485, 0.0724, 0.9108], ["Hf", 0.4933, 0.0729, 0.7782], ["Hf", 0.6418, 0.4886, 0.9358], ["B", 0.5235, 0.4104, 0.8411], ["Hf", 0.5375, 0.2969, 0.7289], ["O", 0.8244, 0.1485, 0.9616], ["O", 0.7171, 0.2173, 0.663], ["O", 0.242, 0.4581, 0.706], ["O", 0.6629, 0.8348, 0.9602], ["O", 0.3094, 0.6893, 0.8581], ["O", 0.3299, 0.4973, 0.919], ["O", 0.4706, 0.2722, 0.8472], ["O", 0.2298, 0.6275, 0.7775], ["B", 0.8459, 0.2386, 0.7271], ["O", 0.0241, 0.9019, 0.69], ["Hf", 0.3171, 0.8101, 0.8872], ["O", 0.274, 0.6763, 0.6882], ["O", 0.7655, 0.0343, 0.8435], ["O", 0.9845, 0.2948, 0.7352], ["Hf", 0.1982, 0.024, 0.6595], ["O", 0.1536, 0.1461, 0.6894], ["Hf", 0.364, 0.8559, 0.6653], ["O", 0.6945, 0.8509, 0.6365], ["O", 0.4791, 0.3494, 0.916], ["O", 0.4765, 0.8072, 0.9093], ["O", 0.6044, 0.3293, 0.684], ["O", 0.5353, 0.1348, 0.9163], ["O", 0.5134, 0.5202, 0.7631], ["Hf", 0.7464, 0.6832, 0.8779], ["O", 0.2638, 0.4267, 0.8522], ["Hf", 0.1756, 0.2801, 0.7262], ["B", 0.3098, 0.5779, 0.6914], ["B", 0.9407, 0.3343, 0.8921], ["O", 0.5028, 0.9715, 0.8684], ["O", 0.6014, 0.7402, 0.8609], ["O", 0.3274, 0.653, 0.9622], ["O", 0.0399, 0.0488, 0.7318], ["Hf", 0.9758, 0.6492, 0.9336], ["O", 0.8495, 0.3591, 0.9073], ["O", 0.3262, 0.0105, 0.8086], ["Hf", 0.7164, 0.0353, 0.6606], ["Hf", 0.6535, 0.6438, 0.7354], ["O", 0.9454, 0.3219, 0.7998], ["O", 0.4162, 0.86, 0.7668], ["O", 0.206, 0.8557, 0.6365], ["O", 0.173, 0.3442, 0.9613], ["Hf", 0.1626, 0.4976, 0.9372], ["O", 0.6424, 0.3573, 0.6365], ["O", 0.832, 0.9, 0.8986], ["O", 0.3176, 0.9507, 0.9279], ["O", 0.7783, 0.316, 0.73], ["Hf", 0.0671, 0.4421, 0.77], ["Hf", 0.5952, 0.5035, 0.6703], ["B", 0.3613, 0.7347, 0.7822], ["Hf", 0.667, 0.9401, 0.8762], ["O", 0.9513, 0.5196, 0.7541], ["O", 0.9818, 0.0009, 0.9611], ["O", 0.5169, 0.4609, 0.708], ["O", 0.3205, 0.18, 0.6348], ["O", 0.1618, 0.1668, 0.9025], ["O", 0.6838, 0.3479, 0.9597], ["O", 0.8333, 0.9798, 0.6814], ["Hf", 0.4412, 0.0848, 0.845], ["O", 0.8144, 0.5804, 0.9078], ["O", 0.1513, 0.6536, 0.9135], ["O", 0.8312, 0.6436, 0.9614], ["O", 0.7702, 0.1096, 0.7162], ["O", 0.3377, 0.2583, 0.7372], ["O", 0.8284, 0.7705, 0.756], ["Hf", 0.7928, 0.128, 0.8058], ["O", 0.517, 0.9713, 0.635], ["O", 0.5947, 0.1222, 0.8174], ["O", 0.6322, 0.5117, 0.856], ["O", 0.0784, 0.861, 0.9189], ["B", 0.4539, 0.0437, 0.9362], ["O", 0.2164, 0.1318, 0.7891], ["Hf", 0.1116, 0.2684, 0.869], ["O", 0.3544, 0.6593, 0.6334], ["B", 0.1846, 0.8935, 0.9381], ["O", 0.518, 0.0378, 0.9608], ["O", 0.7897, 0.6516, 0.6372], ["O", 0.515, 0.2678, 0.7737], ["B", 0.4197, 0.5973, 0.6461], ["O", 0.6287, 0.6459, 0.915], ["O", 0.4966, 0.0928, 0.7344], ["B", 0.0611, 0.0244, 0.7042], ["Hf", 0.4198, 0.615, 0.8388], ["O", 0.5927, 0.7831, 0.7325], ["O", 0.139, 0.8187, 0.9626], ["O", 0.9403, 0.2945, 0.8652], ["B", 0.2042, 0.0107, 0.7989], ["O", 0.0082, 0.5128, 0.9604], ["O", 0.0146, 0.9599, 0.6347], ["O", 0.5085, 0.5149, 0.9625], ["O", 0.2049, 0.3599, 0.7661], ["B", 0.6559, 0.2917, 0.661], ["Hf", 0.2954, 0.2908, 0.9324], ["Hf", 0.7223, 0.2133, 0.9344], ["O", 0.674, 0.074, 0.7698], ["B", 0.8268, 0.4502, 0.7417], ["O", 0.3132, 0.1711, 0.9611], ["Hf", 0.4902, 0.6762, 0.9356], ["Hf", 0.8476, 0.8335, 0.6624], ["O", 0.7242, 0.4842, 0.7388], ["Hf", 0.9716, 0.9434, 0.7706], ["O", 0.2544, 0.9494, 0.8688], ["O", 0.0826, 0.8896, 0.7963], ["O", 0.079, 0.0954, 0.8504], ["O", 0.3229, 0.9889, 0.6829], ["O", 0.7311, 0.6748, 0.6901]]}, "definitions": "The barrier for holes is the channel's valence edge less the insulator's, and that for electrons is the insulator's conduction edge less the channel's. By our own rule, the glass's valence edge passes over one filled level for every 20 anions, which in oxides usually puts it 0.2 to 0.7 eV under the highest, and with nitrogen can put it further. Its conduction edge passes over up to as many empty levels that are spread over fewer than ten atoms.", "run_times": ["r²SCAN and HSE06 on the channel's crystal (4 atoms): 11 s on 16 vCPUs (Intel Xeon).", "melt, quench and vibrations of the glass with PET-MAD, 6 runs (114 atoms): 2,538 to 2,713 s each on 4 vCPUs (AMD EPYC).", "r²SCAN relaxation of the glass in the DFT code, 6 runs (114 atoms): 170 to 969 s each on 16 vCPUs (AMD EPYC, Intel Xeon).", "levels of the glass in the DFT code, once with HSE06 and twice with dielectric-dependent PBE0, 6 runs (114 atoms): 505 to 909 s each on 16 vCPUs (AMD EPYC, Intel Xeon).", "melt and quench of the insulator on the channel with PET-MAD, 10 runs (291 atoms): 1,188 to 1,873 s each on 16 vCPUs (AMD EPYC).", "r²SCAN relaxation of the stack in the DFT code, 10 runs (381 atoms): 717 to 1,431 s each on 16 vCPUs (Intel Xeon)."]}